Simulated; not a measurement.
{"material": "amorphous SiO₂/largely crystalline HfO₂ with an oxide layer of 75% Ti and 25% Mo", "family": "dipole layers between amorphous silica and largely crystalline hafnia", "design": {"dopant": "Ti", "codopant": "Mo", "share": 25}, "added_cations_1e14_per_cm2": {"Mo": 1.81, "Ti": 5.44}, "method": "Learned potentials made this structure. NEP89 quenched the two films, and PET-MAD relaxed them, and then, with every mass set to 25 u, melted the middle of the stack at 5000 K, held it at 3200 K for 4.5 ps, cooled it to 1400 K in 9 ps and then to 100 K, and relaxed it. r²SCAN at 500 eV (PAW, Γ point, dipole correction) then relaxed it for up to 12 steps, towards 0.12 eV/Å. Atoms tagged 0 stayed where the potentials put them, and those tagged 2 moved as one body. The undoped stacks' and crystalline oxides' values were calculated beforehand in the DFT code, with the same PAW files. A threshold shift is the vacuum step of a blank, which is the same stack with a layer of HfO₂, less this stack's.", "check_against_measurements": "This method missed its check: for six elements, differences between mean shifts were 0.32 V off, where 0.25 was allowed and predicting no change gives 0.44. That supports a large change's direction, and not its size. The other quantities are unchecked. No measured shift was compared for Mo. Measured with Ti alone, in other stacks: about +0.25 V for 1 nm of its oxide (Maeng et al., Applied Physics Letters 96, 082905, 2010).", "limits": "There is no silicon channel, gate metal or fixed charge, and the layer was put at the interface by hand. The potentials have no explicit long-range electrostatics. PET-MAD's energies favour large dipoles more than r²SCAN's do, so it probably exaggerates differences between layers. The slab's free faces can set its gap. The melt's height is fixed by an assumed volume for each oxide, which the added thickness mostly repeats.", "note": "This is one small glass. Its step scatters from glass to glass by 0.6 to 1.2 V, depending on the layer, so only the mean of many is a prediction. A state's shares are as the DFT code divides it among the atoms, and another division would give other shares.", "zero_of_the_shifts": "The blank only adds HfO₂ to HfO₂, which should shift nothing, yet its vacuum step lies 0.26 ± 0.05 V from that of the stack with no layer, for an unknown cause. So the zero of these shifts is unsure by about that much, and those from the blank were mostly more negative than the measured ones. This layer's mean shift is negative from the blank and positive from the stack with no layer, so the calculation doesn't show which way it moves a threshold.", "threshold_shift_of_all_cells_V": {"mean": -0.128, "standard_error": 0.061, "cells": 125, "mean_from_the_stack_with_no_layer": 0.131}, "r2SCAN": {"vacuum_step_hafnia_less_silica_eV": -0.64, "slab_gap_eV": 2.17, "highest_filled_state_shares": {"O": 0.96, "Si": 0.0, "Hf": 0.04, "Ti": 0.0, "Mo": 0.0}, "lowest_empty_state_shares": {"O": 0.36, "Si": 0.01, "Hf": 0.03, "Ti": 0.09, "Mo": 0.51}, "threshold_shift_V": -0.853, "largest_force_left_eV_per_angstrom": 0.105, "dopants": {"Mo": {"effective_coordination_number": 4.26, "oxygen_bond_angstrom": 1.797, "share_of_its_oxygens_on_Si": 0.22, "share_of_its_oxygens_on_Hf": 0.33}, "Ti": {"effective_coordination_number": 4.2, "oxygen_bond_angstrom": 1.874, "share_of_its_oxygens_on_Si": 0.26, "share_of_its_oxygens_on_Hf": 0.63}}, "Si_O_Si_bridges": 43, "oxygens_on_one_Si": 10, "O_O_bonds": 0}, "HSE06_on_that_structure": {"vacuum_step_hafnia_less_silica_eV": -0.683, "slab_gap_eV": 3.219}, "structure_from_the_learned_potentials": {"cell_angstrom": [10.5, 10.5, 30.0], "elements": "O Si Si O O Si Si O O Si O O Si O O O O O Si O O O O O O O O O Si O O Si O O O Si Si O O O Si O O O Si O O Si O O Si Si Si O Si O O O O Si O O Si Si Si O Si Si O O O O Hf Hf O Hf Hf O O O Hf Hf O O O O O O O O O O Hf O O O Hf Hf Hf O O O O O O Hf O Hf O O O O O O O O O Hf Hf Hf O O O Hf O O O Hf O O Hf Hf Hf O O Hf O O Hf O O Hf O Hf Ti O O Ti O O O Ti O O O Mo Mo O Ti O O O O O Ti O O Ti O O", "tags": "10001011111010010011000010101010111011110000100001011100011010100010011012111211221212221212222112122111222112121122222121111112121121222211112211111111111111111111111111", "positions_angstrom": [[10.139, 0.16, 10.091], [2.773, 7.508, 6.351], [5.548, 6.995, 7.155], [3.584, 1.217, 8.096], [2.371, 2.184, 10.181], [3.217, 6.475, 8.862], [10.401, 5.166, 10.852], [5.436, 6.493, 11.636], [3.544, 10.279, 10.282], [4.003, 9.978, 11.81], [8.267, 2.288, 9.759], [2.497, 7.604, 7.951], [9.678, 0.247, 11.64], [8.548, 8.969, 6.193], [0.393, 4.509, 6.93], [9.969, 9.291, 12.286], [6.854, 7.806, 7.667], [10.115, 5.268, 9.293], [3.606, 1.265, 9.66], [3.855, 8.449, 12.217], [9.142, 8.653, 8.764], [6.147, 5.694, 6.394], [2.276, 0.732, 5.964], [8.913, 0.657, 7.73], [1.362, 4.543, 11.039], [10.33, 0.14, 5.586], [10.251, 1.63, 12.251], [8.212, 4.478, 7.637], [6.652, 7.191, 12.451], [4.796, 1.503, 5.814], [7.716, 4.575, 18.477], [2.027, 4.667, 6.884], [3.046, 6.745, 10.437], [7.241, 8.406, 11.528], [5.009, 1.99, 10.05], [0.05, 9.358, 9.184], [5.316, 3.582, 9.862], [3.033, 0.333, 12.765], [5.561, 10.393, 11.92], [3.224, 6.124, 13.109], [6.69, 4.342, 7.094], [7.545, 0.778, 5.47], [4.416, 7.71, 6.199], [2.776, 3.269, 6.474], [6.957, 9.978, 11.214], [5.593, 3.934, 8.237], [2.401, 5.958, 5.916], [9.656, 5.201, 7.745], [9.346, 6.672, 7.134], [7.707, 5.991, 12.788], [8.824, 0.057, 6.198], [2.577, 3.513, 11.094], [0.404, 8.041, 11.797], [0.856, 8.429, 10.263], [1.202, 10.078, 6.291], [2.55, 5.073, 8.372], [4.798, 6.534, 8.516], [10.226, 6.569, 11.638], [3.96, 4.229, 10.545], [6.364, 1.635, 6.227], [6.535, 3.872, 10.896], [6.475, 1.238, 7.809], [2.641, 1.685, 13.559], [3.366, 1.736, 6.581], [7.773, 1.135, 8.793], [0.888, 9.844, 7.882], [3.871, 6.865, 11.824], [8.456, 7.984, 7.459], [6.737, 3.186, 5.982], [9.537, 6.821, 14.645], [7.158, 10.351, 9.666], [1.851, 8.677, 5.698], [4.685, 9.093, 20.4], [4.597, 2.202, 24.104], [2.865, 4.874, 20.772], [1.184, 7.308, 17.365], [8.154, 3.787, 20.351], [2.846, 1.054, 24.528], [9.835, 6.857, 17.399], [6.265, 0.953, 15.136], [2.844, 10.12, 23.001], [6.349, 10.118, 22.999], [9.834, 4.764, 20.805], [4.596, 3.455, 22.522], [6.647, 6.772, 16.882], [6.349, 8.745, 24.469], [9.847, 8.744, 24.48], [8.107, 8.707, 22.518], [2.825, 9.747, 20.87], [2.844, 6.306, 24.53], [9.838, 2.107, 16.242], [4.597, 0.731, 22.713], [9.844, 4.864, 23.005], [8.096, 5.983, 22.71], [6.347, 1.053, 24.527], [10.184, 4.131, 14.142], [8.087, 10.455, 19.996], [4.596, 7.453, 24.101], [4.673, 5.332, 20.007], [1.088, 8.707, 22.518], [8.099, 3.457, 22.52], [8.05, 8.543, 19.238], [4.898, 4.826, 18.086], [7.155, 9.273, 16.173], [1.095, 0.734, 22.712], [2.843, 4.866, 23.008], [4.595, 5.98, 22.715], [7.977, 0.728, 16.347], [2.309, 5.761, 18.16], [6.348, 3.495, 24.475], [7.824, 4.881, 15.493], [8.098, 0.734, 22.709], [6.343, 4.678, 20.835], [4.106, 9.452, 16.058], [1.095, 3.456, 22.525], [2.842, 8.746, 24.469], [6.346, 6.305, 24.528], [8.098, 2.201, 24.103], [6.346, 4.867, 23.004], [3.373, 5.068, 16.55], [4.597, 8.705, 22.518], [3.941, 6.831, 15.637], [6.83, 2.738, 16.728], [8.278, 8.068, 17.432], [1.484, 8.6, 15.68], [7.579, 0.508, 18.196], [9.994, 9.999, 20.715], [8.098, 7.453, 24.1], [2.191, 3.492, 16.306], [9.842, 3.493, 24.479], [5.598, 8.094, 15.685], [1.078, 8.893, 20.347], [1.093, 7.454, 24.102], [4.507, 9.967, 18.663], [9.843, 6.301, 24.53], [9.846, 10.115, 23.003], [9.846, 1.05, 24.53], [1.094, 5.981, 22.714], [1.101, 5.043, 19.855], [8.449, 1.951, 20.143], [1.932, 8.972, 18.379], [0.456, 10.337, 15.634], [2.846, 3.496, 24.48], [1.095, 2.2, 24.107], [3.277, 10.176, 17.432], [6.316, 10.12, 20.885], [1.614, 6.022, 15.633], [9.724, 2.188, 13.96], [0.76, 7.046, 19.731], [8.065, 0.494, 11.878], [2.632, 2.989, 12.621], [6.677, 4.683, 17.092], [1.27, 1.388, 14.374], [4.767, 7.229, 19.872], [3.888, 1.964, 14.553], [5.185, 2.189, 15.842], [8.854, 5.363, 14.151], [8.1, 2.773, 13.379], [2.343, 7.135, 14.431], [1.625, 0.786, 17.073], [0.73, 3.455, 18.679], [9.264, 0.447, 14.564], [4.265, 1.529, 17.164], [1.394, 7.922, 13.049], [8.011, 2.971, 11.468], [6.127, 7.793, 13.853], [9.573, 9.706, 16.896], [0.919, 2.564, 17.119], [5.014, 4.079, 15.705], [9.271, 4.22, 11.499]]}, "structure_after_r2SCAN": {"cell_angstrom": [10.5, 10.5, 30.0], "elements": "O Si Si O O Si Si O O Si O O Si O O O O O Si O O O O O O O O O Si O O Si O O O Si Si O O O Si O O O Si O O Si O O Si Si Si O Si O O O O Si O O Si Si Si O Si Si O O O O Hf Hf O Hf Hf O O O Hf Hf O O O O O O O O O O Hf O O O Hf Hf Hf O O O O O O Hf O Hf O O O O O O O O O Hf Hf Hf O O O Hf O O O Hf O O Hf Hf Hf O O Hf O O Hf O O Hf O Hf Ti O O Ti O O O Ti O O O Mo Mo O Ti O O O O O Ti O O Ti O O", "tags": "10001011111010010011000010101010111011110000100001011100011010100010011012111211221212221212222112122111222112121122222121111112121121222211112211111111111111111111111111", "positions_angstrom": [[10.18, 0.18, 10.075], [2.773, 7.508, 6.351], [5.548, 6.995, 7.155], [3.584, 1.217, 8.096], [2.424, 2.301, 10.158], [3.217, 6.475, 8.862], [10.452, 5.219, 10.843], [5.549, 6.672, 11.598], [3.593, 10.386, 10.335], [4.117, 10.101, 11.841], [8.26, 2.31, 9.745], [2.497, 7.604, 7.951], [9.803, 0.317, 11.641], [8.548, 8.969, 6.193], [0.393, 4.509, 6.93], [10.093, 9.37, 12.304], [6.854, 7.806, 7.667], [10.115, 5.268, 9.293], [3.641, 1.347, 9.659], [3.917, 8.571, 12.231], [9.142, 8.653, 8.764], [6.147, 5.694, 6.394], [2.276, 0.732, 5.964], [8.913, 0.657, 7.73], [1.434, 4.65, 11.035], [10.33, 0.14, 5.586], [10.433, 1.683, 12.218], [8.212, 4.478, 7.637], [6.772, 7.3, 12.458], [4.796, 1.503, 5.814], [8.057, 4.83, 18.433], [2.027, 4.667, 6.884], [3.114, 6.812, 10.445], [7.427, 8.492, 11.555], [5.047, 2.055, 10.061], [0.05, 9.358, 9.184], [5.376, 3.64, 9.869], [3.244, 0.497, 12.843], [5.688, 10.46, 11.937], [3.432, 6.253, 13.149], [6.69, 4.342, 7.094], [7.545, 0.778, 5.47], [4.416, 7.71, 6.199], [2.776, 3.269, 6.474], [7.085, 10.045, 11.249], [5.593, 3.934, 8.237], [2.401, 5.958, 5.916], [9.656, 5.201, 7.745], [9.346, 6.672, 7.134], [7.798, 6.073, 12.779], [8.824, 0.057, 6.198], [2.661, 3.63, 11.061], [0.467, 8.085, 11.794], [0.874, 8.427, 10.24], [1.202, 10.078, 6.291], [2.55, 5.073, 8.372], [4.798, 6.534, 8.516], [10.254, 6.614, 11.654], [4.033, 4.341, 10.497], [6.364, 1.635, 6.227], [6.587, 3.935, 10.911], [6.475, 1.238, 7.809], [2.885, 1.892, 13.577], [3.366, 1.736, 6.581], [7.773, 1.135, 8.793], [0.888, 9.844, 7.882], [3.974, 6.989, 11.814], [8.456, 7.984, 7.459], [6.737, 3.186, 5.982], [9.704, 7.034, 14.578], [7.204, 10.372, 9.688], [1.851, 8.677, 5.698], [5.112, 9.374, 20.376], [5.03, 2.522, 24.073], [3.281, 5.185, 20.75], [1.519, 7.601, 17.359], [8.566, 4.095, 20.333], [3.278, 1.373, 24.497], [10.175, 7.167, 17.395], [6.525, 1.213, 15.134], [3.276, 10.439, 22.97], [6.782, 10.438, 22.968], [10.237, 5.081, 20.778], [5.029, 3.775, 22.491], [6.946, 7.025, 16.865], [6.781, 9.065, 24.438], [10.279, 9.064, 24.449], [8.54, 9.027, 22.486], [3.256, 10.032, 20.831], [3.277, 6.626, 24.498], [10.116, 2.35, 16.234], [5.029, 1.05, 22.682], [10.277, 5.184, 22.974], [8.529, 6.302, 22.678], [6.78, 1.373, 24.496], [10.381, 4.32, 14.047], [8.492, 10.748, 19.994], [5.029, 7.772, 24.07], [5.092, 5.614, 20.012], [1.521, 9.026, 22.486], [8.531, 3.777, 22.489], [8.349, 8.836, 19.218], [5.22, 5.093, 18.079], [7.403, 9.542, 16.181], [1.528, 1.053, 22.681], [3.276, 5.186, 22.976], [5.028, 6.3, 22.683], [8.242, 1.008, 16.359], [2.621, 6.031, 18.125], [6.78, 3.814, 24.444], [8.078, 5.069, 15.458], [8.531, 1.053, 22.678], [6.777, 5.002, 20.818], [4.387, 9.736, 16.046], [1.528, 3.775, 22.494], [3.275, 9.065, 24.438], [6.779, 6.624, 24.496], [8.531, 2.52, 24.071], [6.779, 5.186, 22.973], [3.667, 5.317, 16.528], [5.03, 9.025, 22.486], [4.177, 7.103, 15.684], [7.091, 2.984, 16.729], [8.584, 8.343, 17.42], [1.744, 8.869, 15.617], [7.928, 0.811, 18.209], [10.414, 10.303, 20.678], [8.53, 7.772, 24.069], [2.446, 3.775, 16.246], [10.275, 3.812, 24.448], [5.866, 8.336, 15.701], [1.493, 9.195, 20.33], [1.526, 7.773, 24.07], [4.901, 10.196, 18.611], [10.276, 6.621, 24.498], [10.279, 10.434, 22.971], [10.279, 1.369, 24.499], [1.526, 6.301, 22.682], [1.51, 5.336, 19.851], [8.824, 2.255, 20.124], [2.265, 9.291, 18.333], [0.741, 10.614, 15.68], [3.279, 3.815, 24.449], [1.528, 2.519, 24.076], [3.635, 10.496, 17.437], [6.711, 10.45, 20.859], [1.859, 6.276, 15.619], [9.961, 2.36, 13.908], [1.169, 7.348, 19.723], [8.191, 0.58, 11.885], [2.827, 3.148, 12.586], [6.973, 4.942, 17.092], [1.497, 1.639, 14.368], [5.162, 7.508, 19.844], [4.138, 2.204, 14.546], [5.455, 2.453, 15.827], [9.053, 5.556, 14.089], [8.285, 2.855, 13.353], [2.554, 7.361, 14.406], [1.923, 1.087, 17.071], [1.086, 3.752, 18.67], [9.529, 0.668, 14.585], [4.539, 1.843, 17.191], [1.508, 7.944, 12.988], [8.063, 3.018, 11.464], [6.294, 7.939, 13.858], [9.852, 9.97, 16.903], [1.2, 2.855, 17.108], [5.303, 4.34, 15.677], [9.351, 4.24, 11.473]]}, "run_times": ["melt and quench of 2 cells with the learned potential PET-MAD, 64 runs (170 atoms): 2,052 to 5,872 s each on 4 vCPUs (AMD EPYC, Intel Xeon).", "r²SCAN relaxation, 127 runs (170 atoms): 117 to 719 s each on 16 vCPUs (AMD EPYC, Intel Xeon).", "HSE06 single point, 4 runs (170 atoms): 478 to 1,026 s each on 16 vCPUs (AMD EPYC, Intel Xeon)."]}